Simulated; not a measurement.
{"material": "amorphous GeMgO₃ on GaN", "family": "amorphous insulators on GaN and silicon carbide", "design": {"channel": "GaN", "host": "Ge", "guest": "Mg", "share": 0.5, "nitrogen": 0}, "what": "one cell of amorphous GeMgO₃", "formula": "Mg24Ge24O72", "method": "Quenched from the melt with the learned potential PET-MAD, which also gave the vibrations, and relaxed with its cell in r²SCAN (our DFT code). The gap with vibrations is from one snapshot, so its difference from the gap at rest is noisy. A gap is at Γ. It passes over one filled level for every 20 anions, and up to as many empty ones that are spread over fewer than ten atoms. The optical permittivity is from r²SCAN in VASP.", "check_against_measurements": {"summary": "Barriers for holes were compared with 18 photoemission values from three groups, mostly of simple oxides on GaN. A change of insulator within one group's values was 0.63 eV off, against 1.03 eV for predicting no change, but among the metal oxides alone it was hardly better than predicting no change. Barriers for electrons failed the same check (1.6 eV off, no better than no change), and oxynitrides, the interface's own dipole and the other properties are unchecked.", "properties": {"barrier for holes": {"bar": "missed, with an error in a change of 0.63 eV, where 0.5 was allowed and predicting no change gives 1.03", "least_change_taken_as_resolved": "0.65 eV"}}, "failed": {"barrier for electrons": "an error in a change of 1.63 eV, against a bar of 0.50 and 1.60 for predicting no change"}}, "known_limit": "Against 12 measured cases on GaN and SiC, ten of this method's conduction edges were within about 0.8 eV, as often high as low. MgO's was about 3 eV too low, and that of an oxide of Al and Ti 1.5 eV too high. So a change in the barrier for electrons between insulators was no better than predicting none.", "caveats": ["By our own rule, a cell is partly crystallised if its cations' strongest Bragg peak is over half a perfect crystal's. Glassy ones have 0.15 to 0.4 of it, and some lie between.", "The hybrid's gaps of these glasses can miss those of real films by about 2 eV either way. Silica's is 9.9 eV against a measured 8.9 (Afanas'ev and Stesmans, 2000), and MgO's barriers on GaN are 2.3 eV for holes and 0.1 for electrons, against a measured 1.2 and 2.8 (Supardan and colleagues, 2019)."], "quench_ps": 15.0, "partly_crystallised": false, "density_g_cm3": 3.749, "optical_permittivity_zz": 2.88, "gap_ev": {"r2scan": 3.047, "hse06": 4.199, "dielectric_dependent_pbe0": 5.934, "dielectric_dependent_pbe0_with_vibrations": 5.659}, "cations": {"Ge": {"anions_around": 4.042, "median_bond_angstrom": 1.756}, "Mg": {"anions_around": 4.833, "median_bond_angstrom": 2.037}}, "largest_force_left_ev_angstrom": 0.057, "structure_from_learned_potential": {"lattice_angstrom": [[11.55, 0.0, 0.0], [0.0, 11.55, 0.0], [0.0, 0.0, 11.55]], "sites_fractional": [["O", 0.8131, 0.0289, 0.9714], ["Ge", 0.1872, 0.0532, 0.3518], ["O", 0.3812, 0.503, 0.9787], ["O", 0.7703, 0.5543, 0.3346], ["Ge", 0.3868, 0.6182, 0.4526], ["O", 0.2279, 0.9505, 0.0709], ["Ge", 0.6485, 0.4775, 0.2925], ["Mg", 0.0466, 0.3419, 0.8051], ["O", 0.05, 0.423, 0.9616], ["Ge", 0.0423, 0.8263, 0.3122], ["O", 0.8743, 0.6479, 0.5799], ["O", 0.0758, 0.9757, 0.2866], ["O", 0.7141, 0.8182, 0.5663], ["Mg", 0.0965, 0.6621, 0.1072], ["O", 0.5021, 0.9607, 0.2249], ["O", 0.3879, 0.4122, 0.5604], ["O", 0.019, 0.8215, 0.142], ["O", 0.6413, 0.7507, 0.0685], ["Mg", 0.2198, 0.4131, 0.5705], ["Mg", 0.312, 0.8377, 0.9656], ["O", 0.2536, 0.8237, 0.6183], ["O", 0.8824, 0.2165, 0.6083], ["O", 0.4948, 0.8954, 0.6426], ["O", 0.456, 0.2098, 0.4066], ["O", 0.0439, 0.0812, 0.0571], ["Ge", 0.1115, 0.288, 0.3102], ["Mg", 0.3956, 0.3283, 0.9393], ["O", 0.2859, 0.5898, 0.7635], ["Ge", 0.1586, 0.4049, 0.0645], ["Ge", 0.9169, 0.1427, 0.9903], ["O", 0.6039, 0.0736, 0.8421], ["Mg", 0.5964, 0.2656, 0.4816], ["O", 0.7468, 0.234, 0.3977], ["Ge", 0.5606, 0.3105, 0.1276], ["Mg", 0.4017, 0.3616, 0.3658], ["O", 0.7989, 0.4666, 0.979], ["O", 0.5105, 0.5029, 0.7798], ["Ge", 0.0772, 0.9298, 0.0538], ["O", 0.5019, 0.9369, 0.993], ["Mg", 0.1836, 0.5564, 0.3417], ["O", 0.682, 0.8434, 0.8489], ["O", 0.1754, 0.7283, 0.9633], ["O", 0.7546, 0.0116, 0.2645], ["Mg", 0.7916, 0.36, 0.6769], ["O", 0.9154, 0.4433, 0.7624], ["Mg", 0.6549, 0.9815, 0.6056], ["O", 0.4453, 0.2275, 0.8046], ["Ge", 0.5554, 0.7229, 0.1929], ["O", 0.4084, 0.7362, 0.1565], ["Ge", 0.7327, 0.9917, 0.85], ["Mg", 0.8569, 0.785, 0.4803], ["O", 0.5996, 0.1461, 0.6157], ["O", 0.1634, 0.7309, 0.285], ["O", 0.1975, 0.1708, 0.251], ["O", 0.864, 0.416, 0.5199], ["Mg", 0.3217, 0.82, 0.2858], ["Ge", 0.5885, 0.2086, 0.7532], ["O", 0.9632, 0.1945, 0.8566], ["O", 0.3944, 0.1265, 0.0366], ["O", 0.799, 0.0007, 0.7172], ["O", 0.0869, 0.5073, 0.6221], ["O", 0.5068, 0.6147, 0.5559], ["Ge", 0.5734, 0.806, 0.9481], ["Mg", 0.7518, 0.7076, 0.6868], ["O", 0.1663, 0.2745, 0.6767], ["O", 0.6889, 0.3628, 0.1973], ["O", 0.3623, 0.5357, 0.327], ["Mg", 0.4319, 0.0687, 0.8745], ["Mg", 0.2236, 0.1334, 0.0805], ["O", 0.5774, 0.9693, 0.4474], ["Ge", 0.6338, 0.9451, 0.3104], ["Ge", 0.5089, 0.4729, 0.6243], ["Ge", 0.399, 0.5833, 0.8544], ["O", 0.1553, 0.1456, 0.4689], ["O", 0.6346, 0.7882, 0.3064], ["O", 0.566, 0.5706, 0.2004], ["O", 0.9502, 0.658, 0.9176], ["O", 0.4336, 0.3602, 0.1884], ["O", 0.3089, 0.9718, 0.3694], ["O", 0.2074, 0.527, 0.143], ["Ge", 0.9616, 0.5317, 0.5461], ["Mg", 0.3868, 0.5331, 0.1534], ["O", 0.6275, 0.3834, 0.6147], ["Ge", 0.8645, 0.542, 0.8666], ["Mg", 0.0935, 0.8785, 0.6121], ["O", 0.0093, 0.5512, 0.3945], ["O", 0.243, 0.2923, 0.01], ["O", 0.4508, 0.7299, 0.8955], ["Mg", 0.19, 0.6585, 0.651], ["O", 0.0185, 0.8462, 0.467], ["O", 0.5656, 0.4244, 0.4], ["O", 0.0665, 0.3444, 0.1756], ["O", 0.7023, 0.2917, 0.8045], ["O", 0.2463, 0.5999, 0.5035], ["O", 0.9588, 0.5601, 0.1571], ["O", 0.6045, 0.1598, 0.1397], ["O", 0.9738, 0.2452, 0.3577], ["Ge", 0.9057, 0.5997, 0.2889], ["Ge", 0.5029, 0.0501, 0.1057], ["Ge", 0.8733, 0.2691, 0.4688], ["Mg", 0.6545, 0.439, 0.8853], ["O", 0.9002, 0.7501, 0.3147], ["O", 0.3228, 0.0626, 0.6163], ["O", 0.8607, 0.2338, 0.0944], ["O", 0.0831, 0.0362, 0.6702], ["O", 0.1973, 0.3802, 0.3912], ["O", 0.3302, 0.9434, 0.8273], ["O", 0.061, 0.7516, 0.7206], ["Ge", 0.0575, 0.7549, 0.8689], ["Ge", 0.3512, 0.9173, 0.6794], ["O", 0.4211, 0.7572, 0.4067], ["O", 0.5576, 0.3453, 0.9848], ["Ge", 0.1851, 0.1358, 0.6203], ["Mg", 0.4303, 0.0625, 0.4669], ["Mg", 0.9345, 0.1019, 0.7156], ["Mg", 0.5525, 0.7963, 0.5081], ["Mg", 0.913, 0.4013, 0.0823], ["Mg", 0.7646, 0.1787, 0.2314], ["O", 0.7339, 0.5884, 0.8001], ["O", 0.024, 0.8983, 0.9125]]}, "structure_after_r2scan": {"lattice_angstrom": [[11.481, -0.059, 0.033], [-0.059, 11.534, -0.302], [0.033, -0.302, 11.645]], "sites_fractional": [["O", 0.8089, 0.0275, 0.9688], ["Ge", 0.1957, 0.0561, 0.357], ["O", 0.3808, 0.5039, 0.9763], ["O", 0.7707, 0.5568, 0.3407], ["Ge", 0.3895, 0.6179, 0.4532], ["O", 0.2256, 0.9532, 0.0696], ["Ge", 0.6484, 0.4798, 0.2926], ["Mg", 0.0459, 0.3385, 0.8127], ["O", 0.0471, 0.4188, 0.9691], ["Ge", 0.0448, 0.828, 0.3179], ["O", 0.8736, 0.65, 0.5793], ["O", 0.0803, 0.9766, 0.2953], ["O", 0.7135, 0.8175, 0.5685], ["Mg", 0.0974, 0.6601, 0.1051], ["O", 0.5064, 0.9597, 0.2231], ["O", 0.3885, 0.4095, 0.5591], ["O", 0.0226, 0.8198, 0.1479], ["O", 0.6389, 0.741, 0.0565], ["Mg", 0.2196, 0.4163, 0.5733], ["Mg", 0.3065, 0.8422, 0.9575], ["O", 0.2521, 0.8245, 0.6197], ["O", 0.8761, 0.213, 0.6031], ["O", 0.4944, 0.9031, 0.6378], ["O", 0.4564, 0.2077, 0.4017], ["O", 0.0385, 0.0813, 0.066], ["Ge", 0.1112, 0.2859, 0.3105], ["Mg", 0.3932, 0.3291, 0.9427], ["O", 0.2798, 0.5817, 0.7617], ["Ge", 0.1543, 0.4001, 0.0705], ["Ge", 0.9175, 0.1392, 0.9906], ["O", 0.6026, 0.0722, 0.8334], ["Mg", 0.5955, 0.2705, 0.4764], ["O", 0.7458, 0.2355, 0.3935], ["Ge", 0.5642, 0.3093, 0.123], ["Mg", 0.4003, 0.358, 0.3614], ["O", 0.7921, 0.4721, 0.976], ["O", 0.5081, 0.504, 0.778], ["Ge", 0.0736, 0.9301, 0.0628], ["O", 0.5073, 0.9375, 0.9906], ["Mg", 0.1844, 0.556, 0.3427], ["O", 0.68, 0.8404, 0.8427], ["O", 0.1758, 0.7262, 0.9613], ["O", 0.758, 0.0142, 0.256], ["Mg", 0.7894, 0.3641, 0.6741], ["O", 0.9179, 0.4377, 0.7661], ["Mg", 0.6569, 0.985, 0.6038], ["O", 0.4404, 0.2228, 0.8085], ["Ge", 0.5601, 0.7191, 0.1857], ["O", 0.4109, 0.728, 0.1602], ["Ge", 0.7304, 0.9901, 0.846], ["Mg", 0.8574, 0.7845, 0.4842], ["O", 0.5899, 0.1476, 0.6095], ["O", 0.1648, 0.7309, 0.2902], ["O", 0.2018, 0.1685, 0.2555], ["O", 0.8679, 0.4132, 0.5204], ["Mg", 0.3262, 0.8157, 0.2921], ["Ge", 0.5821, 0.2059, 0.7509], ["O", 0.9637, 0.1898, 0.8595], ["O", 0.3964, 0.1238, 0.0435], ["O", 0.7987, 0.0007, 0.7152], ["O", 0.0853, 0.5134, 0.6179], ["O", 0.5063, 0.6166, 0.5593], ["Ge", 0.5725, 0.8033, 0.9435], ["Mg", 0.7478, 0.7073, 0.6862], ["O", 0.1651, 0.2804, 0.6834], ["O", 0.6931, 0.365, 0.1947], ["O", 0.3632, 0.5328, 0.3264], ["Mg", 0.434, 0.0688, 0.8805], ["Mg", 0.2257, 0.1325, 0.0842], ["O", 0.5861, 0.9692, 0.4448], ["Ge", 0.6393, 0.9464, 0.306], ["Ge", 0.5094, 0.4757, 0.6219], ["Ge", 0.3923, 0.5808, 0.8536], ["O", 0.1617, 0.1506, 0.4752], ["O", 0.6416, 0.7899, 0.2958], ["O", 0.5715, 0.568, 0.1975], ["O", 0.9512, 0.6553, 0.9217], ["O", 0.4354, 0.3583, 0.1843], ["O", 0.3155, 0.9725, 0.374], ["O", 0.2069, 0.5266, 0.1454], ["Ge", 0.9619, 0.5342, 0.5416], ["Mg", 0.3876, 0.5331, 0.1539], ["O", 0.6313, 0.3913, 0.6067], ["Ge", 0.8614, 0.542, 0.8656], ["Mg", 0.092, 0.879, 0.6186], ["O", 0.0088, 0.552, 0.3922], ["O", 0.2415, 0.2883, 0.0134], ["O", 0.4445, 0.7302, 0.8926], ["Mg", 0.1909, 0.6605, 0.6529], ["O", 0.0184, 0.8499, 0.4722], ["O", 0.5637, 0.4265, 0.3961], ["O", 0.0656, 0.3414, 0.181], ["O", 0.6959, 0.2955, 0.7956], ["O", 0.2491, 0.6004, 0.5051], ["O", 0.9571, 0.5585, 0.1571], ["O", 0.6087, 0.1602, 0.1359], ["O", 0.9761, 0.2358, 0.3581], ["Ge", 0.9059, 0.6001, 0.2899], ["Ge", 0.5046, 0.0485, 0.1091], ["Ge", 0.8733, 0.2649, 0.4668], ["Mg", 0.6481, 0.4417, 0.8837], ["O", 0.9011, 0.7511, 0.3177], ["O", 0.3231, 0.0661, 0.6205], ["O", 0.8581, 0.2365, 0.0911], ["O", 0.0824, 0.0412, 0.6713], ["O", 0.1963, 0.3815, 0.3931], ["O", 0.3299, 0.9458, 0.8266], ["O", 0.0606, 0.7538, 0.7252], ["Ge", 0.0555, 0.7531, 0.8722], ["Ge", 0.3506, 0.9228, 0.678], ["O", 0.4258, 0.7549, 0.4084], ["O", 0.5584, 0.3429, 0.983], ["Ge", 0.1861, 0.1399, 0.6247], ["Mg", 0.4398, 0.0673, 0.475], ["Mg", 0.9313, 0.1066, 0.711], ["Mg", 0.5554, 0.7988, 0.5069], ["Mg", 0.902, 0.4041, 0.0777], ["Mg", 0.7668, 0.1808, 0.2274], ["O", 0.7349, 0.5864, 0.7941], ["O", 0.02, 0.8953, 0.9222]]}, "run_times": ["r²SCAN and HSE06 on the channel's crystal in our DFT code (4 atoms): 11 s on 16 vCPUs (Intel Xeon).", "melt, quench and vibrations of the glass with PET-MAD, 6 runs (120 atoms): 2,277 to 2,876 s each on 4 vCPUs (AMD EPYC).", "r²SCAN relaxation of the glass in our DFT code, 6 runs (120 atoms): 166 to 656 s each on 16 vCPUs (AMD EPYC, Intel Xeon).", "levels of the glass in our DFT code, once with HSE06 and twice with dielectric-dependent PBE0, 6 runs (120 atoms): 335 to 704 s each on 16 vCPUs (AMD EPYC).", "melt and quench of the insulator on the channel with PET-MAD, 10 runs (302 atoms): 1,591 to 2,232 s each on 16 vCPUs (AMD EPYC).", "r²SCAN relaxation of the stack in our DFT code, 10 runs (392 atoms): 380 to 859 s each on 16 vCPUs (AMD EPYC, Intel Xeon)."]}